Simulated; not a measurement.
{"formula": "Y2ZnPtO6", "space_group": "P2_1/c", "property": "Seebeck coefficient against doping and temperature", "of": {"carriers": "electrons"}, "method": {"name": "Boltzmann equation at a constant relaxation time, on HSE06's bands with spin–orbit coupling, as our own script fitted them to its levels and r²SCAN's", "program": "The DFT code and BoltzTraP2 26.3.1", "known_error": "In our only tests with gaps over 1 eV in r²SCAN, on three oxides and TiCoSb, whose gaps reach 2.2 eV, it fell short of all 14 measured coefficients, typically by a third."}, "notes": ["BoltzTraP2 interpolated the bands from 153 k-points that symmetry leaves distinct, and misses further points near the edges by about 1 meV.", "Each mass is that of one parabolic band with as many electrons and the same conductivity or Seebeck coefficient.", "The values without an axis are for grains of all orientations side by side. In so low a symmetry the axes are the conductivity's principal ones, which are found anew at each doping and temperature.", "While one sign of carrier conducts, the coefficient depends on how the relaxation time changes with energy, and not on its length. The second set of values has scattering in proportion to the density of states, which in doped crystals missed measurements by more, nearly always falling short, and sometimes had the wrong sign.", "Doping only moves the Fermi level in the static crystal's bands, which is crude at 10²¹ per cm³. Phonon drag and polarons are left out, and whether the crystal can be so doped or so heated isn't calculated.", "The remaining notes are on the crystal's structure and ground state.", "The gap of an oxide of Zn, Cd, In or tetravalent Sn in r²SCAN is often half the real one."], "caution": "Some of these results are doubtful; see the notes after them.", "values": {"net_doping_per_cm3": [1e+18, 1e+19, 1e+20, 1e+21], "seebeck_coefficient_microvolt_per_K": {"300 K": [-619, -422, -230, -79], "600 K": [-713, -514, -318, -140], "900 K": [-763, -564, -367, -178]}, "seebeck_coefficient_with_scattering_by_density_of_states_microvolt_per_K": {"300 K": [-554, -358, -178, -41], "600 K": [-650, -452, -258, -84], "900 K": [-702, -504, -307, -123]}, "seebeck_coefficient_by_axis_microvolt_per_K": {"best conducting": {"300 K": [-621, -424, -233, -84], "600 K": [-719, -521, -325, -149], "900 K": [-772, -574, -377, -188]}, "second": {"300 K": [-614, -417, -225, -71], "600 K": [-700, -501, -305, -129], "900 K": [-750, -552, -355, -170]}, "third": {"300 K": [-622, -424, -233, -80], "600 K": [-715, -517, -320, -135], "900 K": [-757, -558, -360, -164]}}, "conductivity_over_relaxation_time_1e18_per_ohm_m_s": {"300 K": [0.017, 0.17, 1.7, 16], "600 K": [0.016, 0.16, 1.6, 15], "900 K": [0.014, 0.14, 1.4, 13]}, "conductivity_over_relaxation_time_by_axis_1e18_per_ohm_m_s": {"best conducting": {"300 K": [0.024, 0.24, 2.4, 24], "600 K": [0.023, 0.23, 2.3, 22], "900 K": [0.022, 0.22, 2.1, 20]}, "second": {"300 K": [0.015, 0.15, 1.5, 14], "600 K": [0.014, 0.14, 1.3, 12], "900 K": [0.011, 0.11, 1.1, 10]}, "third": {"300 K": [0.011, 0.11, 1.1, 11], "600 K": [0.011, 0.11, 1.1, 10], "900 K": [0.0097, 0.097, 0.96, 8.6]}}, "fermi_level_above_the_conduction_band_bottom_eV": {"300 K": [-0.12, -0.06, 0.01, 0.13], "600 K": [-0.29, -0.17, -0.05, 0.11], "900 K": [-0.5, -0.32, -0.14, 0.07]}, "conductivity_mass_in_electron_masses": {"300 K": [1.7, 1.7, 1.7, 1.8], "600 K": [1.8, 1.8, 1.8, 1.9], "900 K": [2.0, 2.0, 2.0, 2.2]}, "seebeck_mass_in_electron_masses": {"300 K": [2.7, 2.7, 2.7, 2.8], "600 K": [2.7, 2.7, 2.7, 2.8], "900 K": [2.7, 2.7, 2.7, 2.6]}, "highest_power_factor_over_relaxation_time_1e10_W_per_m_K2_s": {"300 K": 11, "600 K": 29, "900 K": 41}, "doping_at_that_power_factor_per_cm3": {"300 K": 4e+20, "600 K": 9e+20, "900 K": 1e+21}, "seebeck_coefficient_at_that_power_factor_microvolt_per_K": {"300 K": -135, "600 K": -146, "900 K": -178}, "gap_of_these_bands_eV": 3.49}, "structure": {"cell": {"a": 5.311, "b": 5.719, "c": 9.277, "beta": 124.66}, "sites": [["Y", "4e", 0.273, 0.0772, 0.7495], ["Zn", "2a", 0, 0, 0], ["Pt", "2d", 0.5, 0, 0.5], ["O", "4e", 0.1281, 0.0485, 0.2529], ["O", "4e", 0.2481, 0.6895, 0.0599], ["O", "4e", 0.3823, 0.1968, 0.0618]], "relaxed_in": "r²SCAN", "starting_structure": "a guess, made by putting other elements into another crystal's structure, and relaxing or resizing it with learned potentials"}, "ground_state": {"method": "r²SCAN", "program": "dft", "energy_above_hull_meV_per_atom": 43, "magnetic_order": "none"}, "notes_on_the_results": {"notes": ["The bands are r²SCAN's, corrected by a fit to HSE06's own levels at 41 k-points. Near the edges the fit misses a point that is left out of it by about 1 meV, on average.", "The bands have a gap of 3.49 eV, against a gap of 2.20 eV in r²SCAN with spin–orbit coupling.", "Within 0.3 eV of their bottom, the conduction bands have minima at the zone-boundary point k = (0.5, 0.5, −0.5) (one valley), at the zone-boundary point k = (0.5, 0.5, −0.5) (one valley, 0.02 eV higher) and at Γ (one valley, 0.19 eV higher). Here k is in the reciprocal axes of the conventional cell. Valleys with a barrier of under 15 meV between them count as one.", "The highest power factor is sought among the dopings of 10¹⁷ to 10²¹ per cm³ that give the coefficient the carriers' own sign, and leave the Fermi level within 0.5 eV of the gap. At 900 K it is still rising at one of those limits."]}, "run_times": {"this_property": ["r²SCAN+SOC single point with band energies, 4 runs (20 atoms, 36 k-points): from 12 s (bands at 11 k-points) to 48 s (bands at 68 k-points) on 16 vCPUs (Intel Xeon), summing to 2.3 min.", "Gaussian-process model of a hybrid's correction to the bands, 3 runs: 1 s each on 4 vCPUs (AMD EPYC), summing to 3 s.", "HSE06+SOC single point with band energies, 4 runs (20 atoms, 24 k-points, light settings): from 1.7 min (bands at 9 k-points) to 2.8 min (bands at 6 k-points) on 32 vCPUs (Intel Xeon), summing to 8.0 min.", "BoltzTraP2, band interpolation and Boltzmann transport (20 atoms, 10 bands, 153 irreducible k-points): 4 s on 4 vCPUs (AMD EPYC).", "BoltzTraP2, band interpolation and search for valleys (20 atoms, 10 bands, 153 irreducible k-points): 1 s on 4 vCPUs (AMD EPYC).", "Together these used 4.9 vCPU-hours."]}}